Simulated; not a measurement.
{"formula": "K2NbSi6O15", "space_group": "P-1", "property": "electric field gradients and quadrupole couplings", "method": {"name": "r²SCAN", "program": "dft", "known_error": "In our tests on 74 crystals, none a known magnet or with a U, 83 quadrupole couplings lay typically 10% from the measured ones, but small ones can be far off, and in four salts with nearly degenerate d orbitals Fe's Mössbauer splittings were mostly 1.6 to 3 times too large."}, "notes": ["The gradients are for atoms at rest. Vzz is the tensor's principal value of largest size. A coupling is the size of eQVzz/h, for the isotope's tabulated quadrupole moment Q (Stone, IAEA, INDC(NDS)-0833, 2021). A site's number counts its element's sites in the structure's order.", "The gradients are those of the magnetic state, whose order, uneven filling of the orbitals or slight distortion can give a site a gradient or an asymmetry that the structure's symmetry forbids. Where it makes a site's atoms differ, the largest is given. An NQR line leaves out the hyperfine field of that order, which would split it.", "The remaining notes are on the crystal's structure and ground state.", "r²SCAN can choose the wrong magnetic order, or give one to a crystal that really has none."], "caution": "The crystal's structure or ground state is in some doubt; see the notes after the results.", "values": {"sites": {"K": {"Vzz_1e21_V_per_m2": 1.39, "asymmetry": 0.34, "isotope": "39K", "quadrupole_coupling_size_MHz": 2.03, "highest_NQR_line_MHz": 1.03}, "Nb": {"Vzz_1e21_V_per_m2": 7.59, "asymmetry": 0.41, "Vzz_axis": "at 15° to its shortest bond (to O)", "isotope": "93Nb", "quadrupole_coupling_size_MHz": 58.7, "highest_NQR_line_MHz": 9.65}, "Si1": {"Vzz_1e21_V_per_m2": -3.22, "asymmetry": 0.19}, "Si2": {"Vzz_1e21_V_per_m2": -2.43, "asymmetry": 0.13}, "Si3": {"Vzz_1e21_V_per_m2": -2.12, "asymmetry": 0.34}, "O1": {"Vzz_1e21_V_per_m2": 9.76, "asymmetry": 0.08, "isotope": "17O", "quadrupole_coupling_size_MHz": 6.04, "highest_NQR_line_MHz": 1.81}, "O2": {"Vzz_1e21_V_per_m2": 7.56, "asymmetry": 0.46, "isotope": "17O", "quadrupole_coupling_size_MHz": 4.68, "highest_NQR_line_MHz": 1.35}, "O3": {"Vzz_1e21_V_per_m2": 5.37, "asymmetry": 0.1, "isotope": "17O", "quadrupole_coupling_size_MHz": 3.33, "highest_NQR_line_MHz": 0.996}, "O4": {"Vzz_1e21_V_per_m2": 5.08, "asymmetry": 0.26, "isotope": "17O", "quadrupole_coupling_size_MHz": 3.15, "highest_NQR_line_MHz": 0.931}, "O5": {"Vzz_1e21_V_per_m2": 8.45, "asymmetry": 0.29, "isotope": "17O", "quadrupole_coupling_size_MHz": 5.23, "highest_NQR_line_MHz": 1.54}, "O6": {"Vzz_1e21_V_per_m2": 4.81, "asymmetry": 0.17, "isotope": "17O", "quadrupole_coupling_size_MHz": 2.98, "highest_NQR_line_MHz": 0.888}, "O7": {"Vzz_1e21_V_per_m2": 8.92, "asymmetry": 0.11, "isotope": "17O", "quadrupole_coupling_size_MHz": 5.52, "highest_NQR_line_MHz": 1.65}, "O8": {"Vzz_1e21_V_per_m2": 7.78, "asymmetry": 0.41, "isotope": "17O", "quadrupole_coupling_size_MHz": 4.81, "highest_NQR_line_MHz": 1.4}}}, "structure": {"cell": {"a": 6.961, "b": 7.339, "c": 7.608, "alpha": 100.22, "beta": 105.14, "gamma": 112.51}, "sites": [["K", "2i", 0.2943, 0.7192, 0.8198], ["Nb", "1a", 0, 0, 0], ["Si", "2i", 0.1512, 0.8329, 0.3659], ["Si", "2i", 0.3036, 0.1894, 0.742], ["Si", "2i", 0.3198, 0.5017, 0.3179], ["O", "1h", 0.5, 0.5, 0.5], ["O", "2i", 0.1136, 0.2628, 0.6593], ["O", "2i", 0.1253, 0.275, 0.1951], ["O", "2i", 0.1901, 0.9036, 0.1874], ["O", "2i", 0.2109, 0.6434, 0.3972], ["O", "2i", 0.2776, 0.102, 0.9164], ["O", "2i", 0.2952, 0.0169, 0.5697], ["O", "2i", 0.4543, 0.6069, 0.1872]], "relaxed_in": "r²SCAN", "starting_structure": "a guess, made by putting other elements into another crystal's structure, and relaxing or resizing it with learned potentials"}, "ground_state": {"method": "r²SCAN", "program": "dft", "energy_above_hull_meV_per_atom": 0, "magnetic_order": "ferromagnetic", "kind_of_order_is_decided_in_this_method": false}, "notes_on_the_results": {"notes": ["By Löwdin's projections, Nb's d orbitals hold 3.10 electrons, and dxy + dx²−y² − (dxz + dyz)/2 − dz² is +0.62, with z along the axis of Vzz. These counts move charge from anions to cations, so they compare only between sites with like neighbours, and to about 0.03 electron. A positive imbalance makes Vzz more positive, but uneven p orbitals, which aren't counted, often outweigh it.", "The remaining notes are on the crystal's structure and ground state.", "The magnetic order is undecided, since the lowest states are too close to rank with confidence.", "Without a U, the gap in r²SCAN of a compound with moments on an open d shell can be several times too narrow."]}, "run_times": {"this_property": ["r²SCAN single point with electric field gradients (24 atoms, 150 k-points, spin-polarised): 27 s on 16 vCPUs (AMD EPYC).", "r²SCAN single point (24 atoms, 150 k-points, spin-polarised): 98 s on 16 vCPUs (Intel Xeon).", "Together these used 33 vCPU-minutes."]}}